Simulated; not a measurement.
{"formula": "SrAgBiTe3", "space_group": "P2_1/m", "property": "refractive index and optical absorption", "method": {"name": "r²SCAN with spin–orbit coupling, by independent particles, with the shift that would give HSE06's gap without the coupling, and without excitons, local fields or phonons", "program": "dft", "known_error": "In our tests it missed 15 measured gaps of compounds of Tl, Pb or Bi by 0.4 eV on average, mostly too low, and eight refractive indices were 4% too high."}, "notes": ["Each transition is smeared by 0.1 eV, which limits how well an onset is placed.", "The remaining notes are on the crystal's structure and ground state.", "The ground state's two gaps alone don't show whether spin–orbit coupling has inverted the bands.", "r²SCAN+rVV10 puts Cu's and Ag's filled d levels too high, so such a compound's gap is typically 0.6 to 1.1 eV too narrow, and can close.", "With spin–orbit coupling a gap in r²SCAN+rVV10 is usually too narrow, unless the bands are inverted, so it needn't be nearer the real one than the gap without."], "values": {"refractive_index_at_long_wavelengths": 3.68, "electronic_permittivity": 13.5, "refractive_index_at_589_nm": 4.28, "refractive_index_at_589_nm_by_polarisation": {"along b": 3.96, "at 28° from a": 4.08, "at 15° from c": 4.75}, "birefringence_at_long_wavelengths": 0.254, "birefringence_at_589_nm": 0.783, "abbe_number": null, "onset_of_direct_absorption_at_1_per_μm_eV": 0.94, "onset_above_band_gap_eV": 0.35, "onset_of_direct_absorption_at_10_per_μm_eV": 1.42, "direct_absorption_at_589_nm_per_μm": 32, "efficiency_of_an_ideal_solar_cell_0.5_μm_thick_by_direct_absorption_percent": 15.6}, "structure": {"cell": {"a": 9.059, "b": 4.463, "c": 9.834, "beta": 102.56}, "sites": [["Ag", "2e", 0.0741, 0.25, 0.0784], ["Sr", "2e", 0.1816, 0.25, 0.7528], ["Bi", "2e", 0.6704, 0.25, 0.6556], ["Te", "2e", 0.0989, 0.25, 0.3799], ["Te", "2e", 0.5717, 0.25, 0.3347], ["Te", "2e", 0.7482, 0.25, 0.9849]], "relaxed_in": "r²SCAN+rVV10", "starting_structure": "a calculated one from the Alexandria database"}, "ground_state": {"method": "r²SCAN+rVV10", "program": "dft", "energy_above_hull_meV_per_atom": 30, "magnetic_order": "none"}, "notes_on_the_results": {"notes": ["Every transition is moved up by 0.29 eV, which without the coupling would make the least direct gap 1.42 eV, as in HSE06. The coupling narrows r²SCAN's least direct gap by 0.75 eV, to 0.38 eV, which the shift makes 0.67 eV. It narrows r²SCAN's band gap by 0.74 eV, and the same change turns the 1.33 eV in HSE06 into 0.59 eV.", "Some polarisation reaches 1 per μm at 0.88 eV, and at 1.08 eV all of them do, a spread of 0.20 eV. The first polarisation lies along b and the last at 28° from a, 90° apart.", "Up to 8 eV, the mean ε₂, smoothed, has peaks of 14 at 2.2 eV and 15 at 3.8 eV.", "Light of 589 nm lies above the direct gap, so the index there is the real part of a complex one, which we haven't tested and which can change fast with the wavelength. The mean index doesn't rise from 656 nm to 486, where it is 4.33 and 3.61, so it has no Abbe number.", "Sunlight (AM1.5G) offers 62.5 mA/cm² above the band gap of 0.59 eV, of which a film 500 nm thick on a mirror, with no reflection at its front, absorbs 52.8 by direct transitions. With only the radiative loss of a perfect absorber with that gap, a film's efficiency would be 15.6%.", "Without the coupling, by the same functional and shift, absorption would reach 1 per μm at 1.83 eV, which is 0.50 eV above its band gap of 1.33 eV; the spread between polarisations would be 0.16 eV; at 589 nm the absorption would be 6.8 per μm and the index 4.53; a film's efficiency would be 19.6%."]}, "run_times": {"this_property": ["r²SCAN single point, 2 runs (12 atoms): 15 s (30 k-points) and 39 s (100 k-points) on 4 vCPUs (AMD EPYC).", "r²SCAN single point with band energies (12 atoms, 30 k-points, bands at 85 k-points): 18 s on 16 vCPUs (AMD EPYC).", "r²SCAN single point with band energies, 2 runs (12 atoms, 30 k-points): 14 s (bands at 12 k-points) and 39 s (bands at 32 k-points) on 4 vCPUs (AMD EPYC).", "HSE06 single point with band energies (12 atoms, 48 k-points, bands at 4 k-points): 34 s on 32 vCPUs (AMD EPYC).", "r²SCAN+SOC single point with band energies (12 atoms, 30 k-points, with a search for the band edges over many further k-points): 26 s on 16 vCPUs (AMD EPYC).", "r²SCAN+SOC ground state and band symmetries (12 atoms, 96 k-points): 3.3 min on 16 vCPUs (AMD EPYC).", "r²SCAN+SOC single point with independent-particle optics (12 atoms, 72 k-points, 576-point k-mesh for the optics, 156 empty bands): 60 min on 16 vCPUs (AMD EPYC).", "r²SCAN single point with independent-particle optics (12 atoms, 72 k-points, 576-point k-mesh for the optics, 78 empty bands): 3.0 min on 16 vCPUs (AMD EPYC).", "r²SCAN single point with independent-particle optics (12 atoms, 48 k-points, 78 empty bands): 21 min on 4 vCPUs (AMD EPYC).", "Together these used 20 vCPU-hours."]}}